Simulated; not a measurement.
{"formula": "MgIrF6", "space_group": "R-3", "property": "band gap", "method": {"name": "HSE06, without phonons or spin–orbit coupling", "program": "The DFT code (and the DFT code for the ground state's spin–orbit coupling)", "known_error": "In our one test on a magnet of a 4d or 5d metal HSE06's gap was about 2 eV wider than the measured one, and in 44 magnetic insulators of 3d metals it missed by 0.7 eV on average."}, "notes": ["The least direct gap is taken within one spin.", "HSE06's band edges were sought on its k-mesh, at points where the ground state's bands lie at or near their edges, and where its own levels pointed to a narrower gap. So a place that symmetry doesn't fix is usually taken from those bands, and is only rough.", "Spin–orbit coupling, which is left out, may change this gap.", "An atomic sphere holds only a third to three quarters of a 4d or 5d ion's spin.", "Coordinates of k are in the reciprocal axes of the conventional cell.", "The remaining notes are on the crystal's structure and ground state.", "The magnetic orders were compared without spin–orbit coupling, which is strong on Ir, and can change which is lowest.", "r²SCAN can choose the wrong magnetic order, or give one to a crystal that really has none."], "caution": "The crystal's structure or ground state is in some doubt; see the notes after the results.", "structure": {"cell": {"a": 5.025, "c": 13.673}, "sites": [["Mg", "3a", 0, 0, 0], ["Ir", "3b", 0, 0, 0.5], ["F", "18f", 0.0059, 0.3696, 0.2498]], "relaxed_in": "r²SCAN", "starting_structure": "a calculated one, made by putting other elements into a structure from the Materials Project or the Crystallography Open Database and relaxing it with the learned potential PET-OMat"}, "values": {"band_gap_eV": 2.11, "gap_type": "indirect", "valence_top_at": "near k = (0.24, 0, 1.33)", "conduction_bottom_at": "Γ", "least_direct_gap_eV": 2.19, "least_direct_gap_at": "zone-boundary point k = (0.5, 0, 0.5)", "band_gap_with_spin_orbit_eV": null, "sizes_of_the_largest_moments_within_atomic_spheres_μB": {"Ir": 0.55}}, "ground_state": {"method": "r²SCAN", "program": "The DFT code, and the DFT code for spin–orbit coupling, in r²SCAN's locally collinear form", "energy_above_hull_meV_per_atom": 0, "band_gap_eV": 0.48, "band_gap_with_spin_orbit_eV": 0.72, "magnetic_order": "ferromagnetic", "kind_of_order_is_decided_in_this_method": false}, "notes_on_the_results": {"notes": ["Both edges belong to the minority spin.", "HSE06 with spin–orbit coupling isn't set up here for magnets. The change that the coupling makes in r²SCAN would leave a gap of 2.36 eV, but what it does to this partly filled shell there needn't hold in HSE06.", "The remaining notes are on the crystal's structure and ground state.", "The magnetic order is undecided, since the lowest states are too close to rank with confidence.", "The gap depends on the order: in r²SCAN and on the same k-points, another state, with opposed spins and no net moment, has a gap that is 0.06 eV wider.", "Spin–orbit coupling takes the ground state's largest spin moment from 0.52 to 0.06 μB.", "The two runs' gaps are 0.75 eV with the coupling and 0.50 eV without it, and the gap that is given adds that change to the ground state's own.", "With spin–orbit coupling, Ir's spin density can point many ways within each atom, and r²SCAN has no unique form for that. The run with it takes the locally collinear form, which follows the spin's direction at each point. The gap and Ir's spin can depend strongly on that choice, and on the code. The projected form, which is the DFT code's default and takes only the spin along one axis, tends to give narrower gaps, and the multicollinear form wider ones. None is known to be the most accurate."]}, "run_times": {"this_property": ["HSE06 single point with band energies (8 atoms, 4×4×4 k-mesh, bands at 2 k-points, spin-polarised): 20 s on 16 vCPUs (AMD EPYC)."]}}